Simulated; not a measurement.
{"property": "capture of carriers at a defect's level", "host": "monoclinic HfO₂", "formula": "HfO2", "space_group": "P2_1/c", "defect": "C on a site of O next to Sn on a site of Hf", "symbol": "C_O–Sn_Hf", "level": "(+1/0)", "lies_on": "site 2 of O's 2 kinds (3 Hf at a mean 2.08 Å in the crystal)", "series": ["Capture at the levels of C_O–Sn_Hf in monoclinic HfO₂", "Capture at the (+1/0) level of C_O in monoclinic HfO₂, alone and with a neighbouring defect", "Capture at the (+1/0) level of Sn_Hf in monoclinic HfO₂, alone and with a neighbouring defect"], "method": "Every value is calculated by DFT, and not measured, in our plane-wave PAW DFT code. Each is under its method's name: the screened hybrid HSE06; DD-r²SCAN, which is r²SCAN with a share of 1/ε∞ = 0.22 of unscreened exact exchange; the middle-range hybrid HISS; or plain r²SCAN, whose gap is too narrow. The cell has 144 sites, on r²SCAN's lattice, with one mean-value k-point and smooth cutoffs centred on 510 eV (HSE06 and HISS) and 540 eV (DD-r²SCAN and r²SCAN). Each charge's start came from a search of many sites, shapes and spins in r²SCAN and HSE06, on an earlier build. HSE06 relaxed those starts. To find two states that a downhill path joins, one charge's structure is then given the other charge and relaxed. Each method relaxed both states at those spins, and followed each along the line through the minima, with closed shells kept unpolarised. Lower electronic states were searched for at both minima's structures, and not at the other points. The points take a looser SCF tolerance than the default, which moved a test's energy by under 0.2 meV. Where the carrier leaves its orbital on the defect, the difference of the two curves is extended as a straight line. Levels have Kumagai and Oba's correction (Phys. Rev. B 89, 195205), and count from that method's own band edges. The ions beyond the cell are added, as a second vibration that a point charge displaces, to the relaxation energies, Huang–Rhys factors, light, barriers and cross-sections. Cross-sections follow Alkauskas, Yan and Van de Walle (Phys. Rev. B 90, 075202), on each method's anharmonic curves. All take HSE06's electron–phonon coupling with the bands within 26 meV of the edge, uncorrected for the cell's charge, and a point charge's Sommerfeld factor at HSE06's harmonic mean mass. That analysis is by our own code. There is no spin–orbit coupling, dispersion term, vibrational entropy or narrowing of the gap by vibrations.", "lab_check": {"result": "This kind missed most of the marks that were set before it was compared with measurements. Only its levels passed. The figures are HSE06's, mostly for Si, Ge and GaN, and no gate oxide or silicon nitride was checked.", "levels": "Passed in HSE06 and DD-r²SCAN, and missed in the other two. 55 of 57 were found, and missed by 0.13 eV on average (10% of the gap), and by up to 0.67. DD-r²SCAN's missed by 0.13, HISS's by 0.18 and r²SCAN's by 0.28. Differences within a host missed by 0.14 eV, which is 90% of their mean size, though those over 0.2 eV had the right sign in 93% of pairs. The only three in oxides (Ga₂O₃ and ZnO) were all about 0.4 eV too shallow (34 to 71% of their depth). HSE06's gaps of GaN and AlN are 8% too narrow, and the other hybrids' 5 to 16% too wide. Oxides' gaps may be further off.", "relaxation_energies": "Missed. 20 were too large by 0.17 eV on average (53% of the measured mean), as an offset and not a factor, and the other hybrids' were larger still. In GaN about 0.07 eV of that comes from how the measured ones are defined. Changes within a host were good to 28%, and those over 0.1 eV had the right sign in 96% of pairs. Ten phonon energies were 37% too low, largely as they leave out the ions beyond the cell.", "light": "Missed. All 16 energies were too low, by 0.45 eV on average (17%; DD-r²SCAN's missed by 12% and HISS's by 11%) and by up to 1.3 in ZnO, though changes over 0.2 eV within a host all had the right sign. Ten widths in GaN were within 11% on average, but their order was unreliable.", "cross_sections": "Missed badly. 30 of 44 got a value. The 16 that release under three times their relaxation energy were off by a median factor of 10, and by up to 10⁵. The other 14 were off by a median factor of about 6,000, and by up to 10¹⁰ or more, nearly all too low, as were all 7 at attractive centres.", "barriers": "Missed. The cross-sections' own had a value for only 11, which missed by 0.02 eV on average, or as much as their size. Of the 16 classical barriers on the curves, 8 were under 0.1 eV, and the rest were 0.12 to 2.3 eV. So a high barrier or a small cross-section here doesn't show that the real capture is slow."}, "known_error": "A random sample, of 69 levels of 25 defects, was repeated in HSE06 in a cell about twice as large, at one k-point. In gaps over 2 eV the levels moved by 0.3% of the gap on average, the relaxation energies by 1.5% of their mean and the barriers by 5% of theirs. In narrower gaps those were 1.3%, 7% and 27%, the last mostly in a few cases. Cross-sections typically moved under twofold, but at worst by over 10⁵ (in Ge). By the later, fuller set of those repeats, about one in nine distances between the minima, and one in seven Huang–Rhys factors, moved by 10% or more. Searching 26 crossings in all coordinates changed their barriers by about 20% of their mean, and lowered 5 by over 0.1 eV. In a small cell, VASP's HSE06 repeated 172 sums of the two relaxation energies to 0.3% of their mean in the wider gaps, and to 0.5% in the narrower. In one more it ended in another electronic state, and was 55% higher. A barrier that rests on an extended curve is rough. Searching 61 defects again, with three times the random moves, found a lower state at 7 of their 183 stable charges (4%).", "definitions": "Q is the mass-weighted distance along the straight line from the higher charge's minimum (x = 0) to the lower's (x = 1). A charge's relaxation energy is its energy at the other's structure above its own minimum. Its phonon energy is from the cell's curvature along Q about that minimum, and its Huang–Rhys factor counts the phonons in its relaxation. A barrier on the curves is the least classical energy at which the two states meet, with the carrier at its band's edge. Tunnelling or a crossing off the line can make a real activation energy far lower, and a repulsive centre's field adds to it. Marcus's is (released − λ)²/4λ, for the mean relaxation energy λ, where the two are within twofold. A capture is inverted if it releases more than the final charge's relaxation energy. Light's energies are vertical ones, between the level and that band's edge. They're given where they lie in the gap and both charges keep the carrier on the defect, and don't show that it glows. A width is at half height, for a Gaussian. It takes one vibration along the line for all those in the cell, and so is narrower than they would give wherever soft and stiff ones both take part. A cross-section is for direct capture by many phonons alone, into one final structure, and is the coefficient over √(3kT/m), with the density-of-states mass. It leaves out capture through excited or hydrogen-like states, other vibrations, Auger capture and light, so a real one can be far larger. The carrier is taken to be in its band, though many oxides trap holes by themselves. A host's atom between the sites, with an empty site beside it, has sometimes just swung aside by about 1 Å, with its bonds whole. A small v is a vacancy.", "notes_with_values_in_HSE06_unless_they_name_another_method": ["In this host HSE06 traps a hole with no defect, about 0.11 eV from its band's edge. So a defect binds one only by as much as its level is deeper than that.", "Some of these results are doubtful; see the notes after them."], "band_gap_eV": {"HSE06": 5.72, "DD-r²SCAN": 6.58, "HISS": 6.58, "r²SCAN": 4.59}, "level_above_valence_band_eV": {"HSE06": 3.13, "DD-r²SCAN": 3.36, "HISS": 3.56, "r²SCAN": 2.2}, "distance_between_the_minima_u½Å": {"HSE06": 6.39, "DD-r²SCAN": 6.32, "HISS": 6.32, "r²SCAN": 6.32}, "longest_move_of_an_atom_Å": {"HSE06": 0.88, "DD-r²SCAN": 0.88, "HISS": 0.9, "r²SCAN": 0.85}, "part_of_each_relaxation_energy_from_ions_beyond_the_cell_eV": 0.28, "states": [{"charge": 1, "net_spin_μB": 1, "structure_in_HSE06": "One C lies 0.71 Å from a 3-fold site of O, with 1 O at 1.40 Å, 1 Sn at 2.13 Å and 2 Hf at 2.31 to 2.33 Å. One Sn lies on a 7-fold site of Hf, with 6 O at 2.06 to 2.62 Å and 1 C at 2.13 Å. Those two atoms are 2.13 Å apart. Of the host's other atoms, these have drawn apart: Hf–O from 2.14 to 3.04 Å.", "relaxation_energy_eV": {"HSE06": 2.51, "DD-r²SCAN": 2.38, "HISS": 2.56, "r²SCAN": 2.14}, "phonon_energy_meV": {"HSE06": 86, "DD-r²SCAN": 84, "HISS": 87, "r²SCAN": 82}, "Huang_Rhys_factor": {"HSE06": 29.0, "DD-r²SCAN": 28.0, "HISS": 29.0, "r²SCAN": 26.0}}, {"charge": 0, "net_spin_μB": 2, "structure_in_HSE06": "One C lies on a 3-fold site of O, with 1 Sn at 2.06 Å, 2 Hf at 2.25 to 2.34 Å and 5 O at 2.60 to 2.87 Å. One Sn lies on a 7-fold site of Hf, with 5 O at 2.04 to 2.18 Å and 1 C at 2.06 Å. Those two atoms are 2.06 Å apart.", "relaxation_is_a_rough_one_from_an_extended_curve_in": "HSE06, DD-r²SCAN, HISS and r²SCAN", "relaxation_energy_eV": {"HSE06": 4.18, "DD-r²SCAN": 4.58, "HISS": 4.83, "r²SCAN": 3.93}, "phonon_energy_meV": {"HSE06": 36, "DD-r²SCAN": 37, "HISS": 38, "r²SCAN": 35}, "Huang_Rhys_factor": {"HSE06": 110.0, "DD-r²SCAN": 120.0, "HISS": 120.0, "r²SCAN": 110.0}}], "electron_capture": {"reaction": "C_O–Sn_Hf(+1) + e⁻ → C_O–Sn_Hf(0)", "centre": "attractive", "energy_released_eV": {"HSE06": 2.59, "DD-r²SCAN": 3.22, "HISS": 3.02, "r²SCAN": 2.38}, "barrier_rests_on_an_extended_curve_in": "HSE06, DD-r²SCAN, HISS and r²SCAN", "Marcus's_barrier_eV": {"HSE06": 0.04, "DD-r²SCAN": 0.0, "HISS": 0.03, "r²SCAN": 0.04}, "absorbed_light_that_frees_the_carrier_eV": {"HSE06": 5.1, "DD-r²SCAN": 5.6, "HISS": 5.57, "r²SCAN": 4.52}, "doubts_on_the_cross_section": "An attractive centre often captures much faster through its hydrogen-like states.", "direct_multiphonon_cross_section_at_300_K_cm²": {"HSE06": 2.2e-20, "DD-r²SCAN": 8.6e-18, "HISS": 1.6e-20, "r²SCAN": 2.7e-20}, "its_range_among_the_hybrids_in_decades": 2.7, "in_HSE06": {"coupling_eV_per_u½Å": 0.011, "coupling_taken_at": "C_O–Sn_Hf(0)", "Sommerfeld_factor_at_300_K": 10.0, "coefficient_at_300_K_cm³_per_s": 2.1e-13, "cross_section_cm²": {"150 K": 1.7e-23, "450 K": 1.1e-18}, "its_activation_energy_near_300_K_eV": 0.28}}, "hole_capture": {"reaction": "C_O–Sn_Hf(0) + h⁺ → C_O–Sn_Hf(+1)", "centre": "neutral", "energy_released_eV": {"HSE06": 3.13, "DD-r²SCAN": 3.36, "HISS": 3.56, "r²SCAN": 2.2}, "barrier_on_the_curves_eV": {"HSE06": "not found, as the level stops moving", "DD-r²SCAN": "not found, as the level stops moving", "HISS": "not found, as the level stops moving", "r²SCAN": 0.0}, "Marcus's_barrier_eV": {"HSE06": 0.0, "DD-r²SCAN": 0.0, "HISS": 0.0, "r²SCAN": 0.06}, "emitted_light_eV": {"HSE06": 0.62, "DD-r²SCAN": 0.98, "HISS": 1.0, "r²SCAN": 0.06}, "no_cross_section": "The curves give none."}, "agreement_between_methods": {"the_level_lies": {"in the gap's upper half": "HSE06, DD-r²SCAN and HISS", "in the gap's lower half": "r²SCAN"}, "the_electron's_capture_is": {"not inverted": "HSE06, DD-r²SCAN, HISS and r²SCAN"}, "the_hole's_capture_is": {"inverted": "HSE06, DD-r²SCAN, HISS and r²SCAN"}, "range_of_λ_among_the_hybrids_as_percent_of_its_mean": 10}, "atoms_in_HSE06": {"orbital_that_takes_the_carrier": "By Löwdin's projections at x = 0.5 and one k-point, which can make like atoms differ, it has 59% on C1 (mostly p) and 18% on O1 (mostly p), and 2% on the half of the atoms that is furthest from the defect.", "bonds_and_near_distances_that_change_most_Å_from_+1_to_0": ["O1–C1 1.399 → 2.864", "Hf6–O1 3.040 → 2.150", "Hf3–C1 3.066 → 3.759", "Hf3–O1 2.218 → 2.052", "Hf2–O10 2.095 → 2.243", "Hf6–O11 2.025 → 2.130"], "columns": "atom | place at x = 0, in Å from the defect's middle | move to x = 1, in Å | moments at x = 0 and 1, in μB | Bader charges likewise", "nearest_atoms": ["C1 | 0.68 0.57 -0.60 | -0.31 0.41 0.52 | 0.54 1.28 | -0.35 -1.02", "Sn1 | -0.68 -0.57 0.60 | -0.06 -0.03 0.08 | 0.03 0.09 | 2.37 2.42", "O1 | 0.77 0.18 -1.94 | 0.10 0.09 -0.87 | 0.10 0.03 | -1.29 -1.36", "O2 | 0.99 -1.72 0.98 | 0.01 0.09 -0.05 | 0.02 0.02 | -1.35 -1.35", "O3 | 0.10 0.29 2.37 | -0.10 -0.14 0.19 | 0.00 0.04 | -1.36 -1.35", "O4 | -1.42 -1.88 -0.90 | -0.01 0.03 0.04 | 0.00 0.00 | -1.39 -1.39", "O5 | -1.81 -1.97 1.73 | -0.03 -0.03 0.02 | 0.00 0.00 | -1.39 -1.39", "O6 | -2.27 0.65 1.46 | -0.05 0.00 0.03 | 0.00 0.01 | -1.39 -1.40", "Hf1 | 2.20 2.19 0.05 | 0.03 0.04 0.02 | 0.04 0.12 | 2.69 2.69", "Hf2 | -0.43 1.92 -2.14 | 0.10 -0.14 -0.03 | 0.12 0.15 | 2.69 2.71", "O7 | -1.96 0.78 -1.25 | 0.02 -0.03 -0.01 | 0.03 0.06 | -1.38 -1.38", "O8 | 1.39 2.83 -1.82 | 0.03 0.01 0.03 | 0.01 0.01 | -1.37 -1.36", "O9 | 3.32 0.62 -1.11 | -0.07 0.02 -0.01 | 0.02 0.01 | -1.39 -1.41", "Hf3 | 2.66 -0.88 -2.43 | -0.08 0.05 -0.09 | 0.02 0.01 | 2.77 2.77", "Hf4 | -1.15 1.73 3.12 | -0.01 0.00 0.02 | 0.00 0.01 | 2.77 2.77", "O10 | -1.38 3.31 -0.90 | 0.01 0.00 -0.01 | 0.01 0.02 | -1.40 -1.41", "Hf5 | -3.39 -0.85 2.70 | -0.02 0.01 0.02 | 0.00 0.00 | 2.78 2.77", "Hf6 | 0.07 -0.49 -4.82 | 0.06 0.08 0.11 | 0.00 0.00 | 2.75 2.77", "O11 | -0.54 -1.90 -6.14 | 0.02 0.01 0.04 | 0.00 0.00 | -1.39 -1.41"]}, "curves_in_HSE06": {"columns": "x | Q in u½Å | the cell's energy in eV above its own minimum, of C_O–Sn_Hf(+1) | of C_O–Sn_Hf(0). Brackets mark a point that the curve leaves out, as one charge's electrons are changing their state there or before it, and a dash one that wasn't obtained.", "points": ["-0.22 | -1.41 | 2.672 | (5.145)", "-0.18 | -1.13 | 1.450 | (3.917)", "-0.13 | -0.81 | 0.618 | (3.073)", "-0.10 | -0.64 | 0.355 | (2.803)", "0.00 | 0.00 | 0.000 | (2.417)", "0.12 | 0.80 | 0.266 | (2.635)", "0.25 | 1.60 | 0.745 | 2.513", "0.38 | 2.39 | 1.201 | 1.845", "0.50 | 3.19 | 1.563 | 1.214", "0.62 | 3.99 | 1.819 | 0.709", "0.75 | 4.79 | 1.985 | 0.332", "0.88 | 5.59 | 2.102 | 0.089", "1.00 | 6.39 | 2.223 | 0.000", "1.16 | 7.41 | 2.533 | 0.177", "1.29 | 8.23 | (3.036) | 0.639", "1.41 | 9.00 | (3.841) | 1.443", "1.53 | 9.74 | – | 2.648"]}, "host_crystal": {"primitive_cell_Å": ["5.1136 0.0000 -0.0068", "0.0000 5.1816 0.0000", "-0.8647 0.0000 5.2237"], "supercell_matrix": [[-1, 2, -1], [1, 2, 1], [2, -1, -1]], "nearest_image_Å": 12.4, "means_over_directions_in_r²SCAN": {"optical_permittivity": 4.55, "static_permittivity": 17.6, "mean_longitudinal_optical_phonon_meV": 83}, "masses_of_one_band_and_valley_in_HSE06": {"electron": {"density_of_states": 1.6, "harmonic_mean": 1.3}, "hole": {"density_of_states": 3.1, "harmonic_mean": 2.7}}}, "notes_on_the_results": {"notes_with_values_in_HSE06_unless_they_name_another_method": ["C_O–Sn_Hf(+1) is never the lowest charge (a negative U), by at least 0.15 eV: +2 and -2 are equal at 3.03 eV from the valence band's edge, though their lowest states and its own aren't all on one kind of site.", "C_O–Sn_Hf(0) is never the lowest charge (a negative U), by at least 0.25 eV: +2 and -2 are equal at 3.03 eV from the valence band's edge, though their lowest states and its own aren't all on one kind of site.", "In the search for starts C_O–Sn_Hf(0) had another spin within 0.1 eV, so its spin is undecided.", "When the lowest C_O–Sn_Hf(+1) was given an electron, it relaxed to a state 1.86 eV above the lowest C_O–Sn_Hf(0).", "In HSE06, DD-r²SCAN and HISS the level stops moving along the line before it reaches the valence band. An excited state, which an extended curve may follow, or other motions could still take it there, so this doesn't show that holes are captured slowly.", "In HSE06, DD-r²SCAN, HISS and r²SCAN an atom moves by over 0.6 Å, so one straight vibration describes the change only roughly."]}, "run_times": ["HSE06 relaxation and search for lower electronic states in our DFT code, 4 runs (144 atoms): 39 to 67 s each on one H100.", "HSE06 in our DFT code: both charges' relaxations, the points of both curves, and the searches for lower electronic states (144 atoms): 449 s on one H100.", "HSE06 relaxation of the perfect supercell, and band edges in the primitive cell, in our DFT code (144 atoms): 19 s on one H200.", "HSE06 electron–phonon couplings with the band edges in our DFT code (144 atoms): 205 s on one H100.", "DD-r²SCAN in our DFT code: both charges' relaxations, the points of both curves, and the searches for lower electronic states (144 atoms): 514 s on one H100.", "DD-r²SCAN relaxation of the perfect supercell, and band edges in the primitive cell, in our DFT code (144 atoms): 17 s on one H200.", "HISS in our DFT code: both charges' relaxations, the points of both curves, and the searches for lower electronic states (144 atoms): 539 s on one H100.", "HISS relaxation of the perfect supercell, and band edges in the primitive cell, in our DFT code (144 atoms): 49 s on one H200.", "r²SCAN in our DFT code: both charges' relaxations, the points of both curves, and the searches for lower electronic states (144 atoms): 2,482 s on 32 vCPUs (AMD EPYC 9755).", "r²SCAN relaxation of the perfect supercell, and band edges in the primitive cell, in our DFT code (144 atoms): 20 s on 32 vCPUs (AMD EPYC)."]}